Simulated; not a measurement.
{"formula": "InAl2P3", "space_group": "Cc", "property": "point defect", "of": {"defect": "interstitial Al"}, "method": {"name": "r²SCAN supercell at one k-point, searched from several starting structures in PBEsol, corrected for its size, and set against HSE06's band edges", "program": "VASP 6.6.1, with our DFT code for the band edges and the permittivity, and pydefect 0.10.1 for the correction", "known_error": "This sort of defect wasn't checked systematically, but donors' levels deeper than 0.1 eV were 0.4 eV from measured ones on average, and anion vacancies' 0.6 eV; formation energies were 0.5 eV off for Schottky and Frenkel pairs, nearly all in halides, and a like calculation of neutral oxygen vacancies was 0.8 eV off."}, "notes": ["Charges from +3 to +1 were calculated, in a supercell of 48 atoms whose images lie 10.5 Å apart. There, at one mean-value k-point, away from Γ, VASP relaxed seven defect structures with PBEsol, and then, with r²SCAN, the best at each charge that the defect held. A relaxation stops, often at its first step in the second functional, once it is predicted to gain under 4 meV more in the first or 8 meV in the second, and that gain is counted. One that runs out of steps may have up to 50 meV left. The size correction (after Kumagai and Oba) uses a static permittivity of 10.4 to 10.5 by axis.", "The remaining notes are on the crystal's structure and ground state.", "The gap in r²SCAN is typically 20 to 30% too narrow, by our tests."], "caution": "Some of these results are doubtful; see the notes after them.", "values": {"host_band_gap_eV": 2.32, "stable_charges": [3, 2, 1, 0], "further_charges_may_be_stable": true, "transition_levels": [{"charges": "+3/+2", "above_valence_band_eV": 1.2, "below_conduction_band_eV": 1.12}, {"charges": "+2/+1", "above_valence_band_eV": 1.58, "below_conduction_band_eV": 0.73}, {"charges": "+1/0", "above_valence_band_eV": 2.28, "below_conduction_band_eV": 0.04, "kind": "shallow donor"}], "formation_energy_with_fermi_level_at_valence_band_top_eV": {"+3": -0.03, "+2": 1.17, "+1": 2.76, "0": 5.03}, "formation_energy_with_fermi_level_in_mid_gap_eV": 3.45, "growth_for_these_energies": {"favours_the_defect": "most", "chemical_potentials_from_elements_at_0_K_eV": {"Al": -0.74}, "in_equilibrium_with": ["elemental In", "solid AlP from the Materials Project", "solid InP from the Materials Project"]}, "opposite_growth": {"chemical_potentials_from_elements_at_0_K_eV": {"Al": -1.49}, "in_equilibrium_with": ["elemental P", "solid AlP from the Materials Project"], "adds_to_formation_energy_eV": 0.76}, "unpaired_electrons": {"+3": 0, "+2": 1, "+1": 0}, "capture_of_a_carrier": {"charge_before": 2, "captures": "hole", "zero_phonon_line_eV": 1.2, "relaxation_energy_eV": 0.14, "mean_phonon_energy_meV": null, "huang_rhys_factor": null, "classical_barrier_to_nonradiative_capture_eV": null, "emission_peak_if_radiative_eV": 1.06, "emission_width_at_300_K_eV": 0.2}}, "structure": {"cell": {"a": 6.87, "b": 11.917, "c": 6.865, "beta": 109.34}, "sites": [["In", "4a", 0, 0.0863, 0], ["Al", "4a", 0.0002, 0.4172, 1], ["Al", "4a", 0.0007, 0.2535, 0.5006], ["P", "4a", 0.1067, 0.4179, 0.3672], ["P", "4a", 0.1331, 0.2609, 0.869], ["P", "4a", 0.137, 0.093, 0.3906]], "relaxed_in": "r²SCAN", "starting_structure": "a calculated one from the Alexandria database"}, "ground_state": {"method": "r²SCAN", "program": "our DFT code", "energy_above_hull_meV_per_atom": 3, "magnetic_order": "none"}, "notes_on_the_results": {"notes": ["Aligned by the mean electrostatic potential, HSE06's valence-band top lies 0.29 eV below r²SCAN's, and its conduction-band bottom 0.06 eV above r²SCAN's, whose gap is 1.96 eV with the supercell's settings. Unless it is said below, a deep level stays put while those edges move, so its depth changes by that edge's shift.", "The level (+1/0) is shallow: no supercell had that charge, and a hydrogen-like model with a calculated band mass of 0.35 free-electron masses binds it by roughly 0.043 eV.", "At a charge of +3, it has 4 P at 2.35 to 2.40 Å. At a charge of +2, with one unpaired electron and 45% of the atoms' spin on one Al and one In, it has 4 P at 2.38 to 2.42 Å. At a charge of +1, it has 4 P at 2.37 to 2.44 Å and 2 Al at 2.86 Å.", "These energies put the crystal 3 meV per atom above its competing phases of other formulas, which is within the functional's error, so it is taken as level with them, which narrows the chemical potentials' range or fixes them. From its element at 0 K, whatever else that would form, it costs 0.74 eV less.", "At a charge of +2 the defect can capture a hole from the valence-band top, which frees 1.20 eV. The atoms then move, by 1.0 amu^½ Å in mass-weighted distance, and give 0.14 eV to phonons, so the emission peaks at 1.06 eV. Of that relaxation, 0.07 eV is the correction for the cell's size, mostly for the ions' polarisation beyond it. The motion and its forces are only those within the cell. They relax too little within the cell for the phonons' energy to be told from noise, but by a classical estimate the band is 0.20 eV wide at half its height at 300 K. As it came, that energy is 43 meV, for a Huang–Rhys factor of 3.3, which is only for information. The two states' parabolas cross 2.0 eV up, which is the classical barrier to capture without light. Any error in HSE06's gap passes into these energies. With so little relaxation the barrier can't be told from noise either. In our tests in GaN, this method's emission peaks were 0.15 to 0.9 eV too low.", "No run was made at a charge of 0, so a deeper state there isn't ruled out. No run was made at a negative charge, since the search stops where PBEsol shows no level of the defect's own for more electrons, so such a state isn't ruled out.", "With the Fermi level less than 0.01 eV above the valence-band top its energy is below zero, so it would form until it had pushed the Fermi level back.", "The size correction reaches 2.0 eV, so the energy at a charge of +3 is less sure. Each charge's spin was chosen at a k-point that splits degenerate levels, and in PBEsol unless another came close there, so a higher one may be the true one. Only its likeliest places were calculated, so a lower one may have been missed. Only the nearest neighbours are listed, so longer bonds may be left out."]}, "run_times": {"this_property": ["Our DFT code, r²SCAN single point (12 atoms, 36 k-points): 9 s on 4 vCPUs (Intel Xeon 6975P-C).", "Our DFT code, HSE06 single point (12 atoms, 36 k-points): 42 s on 16 vCPUs (AMD EPYC).", "Our DFT code, r²SCAN single point with band energies (12 atoms, 80 k-points, bands at 4 k-points): 13 s on 4 vCPUs (Intel Xeon Platinum 8375C).", "Our DFT code, r²SCAN DFPT Γ-point phonons, permittivity and Born charges with their ground state (12 atoms, 4×4×4 k-mesh, 6×6×6 k-mesh for the density and further k-points of its own for the field's response): 7 s on one H100 GPU.", "pydefect, finite-size charge corrections, 12 runs: 2 to 3 s each on 4 vCPUs, summing to 27 s.", "Its runs, timed or not, include those on the perfect crystal, and any on an element, but not those behind its hull of competing phases."]}}